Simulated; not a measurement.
{"formula": "ZnInGaTe2S2", "space_group": "P1", "property": "relaxed structure and formation energy", "method": {"name": "r²SCAN+rVV10", "program": "dft", "known_error": "On compounds with a large volume per atom in our tests, it missed measured formation enthalpies by 0.06 eV per atom and volumes by 1.7% on average. Its competing phases and elements may have used any of our builds. Put on one zero, their energies agreed within 0.13 meV per atom in nine of ten, but about one magnetic run in fifty ended in another state."}, "notes": ["A learned potential took the relaxation's first steps, and DFT finished it. No distortion of lower symmetry was looked for, except any that an order of spins or orbitals brings, so the crystal may be unstable against one.", "The values with spin–orbit coupling rest on a further run, with no atom moved. All the others leave it out.", "The hull is built from a list of measured and predicted phases of these elements, in the same method. Most of those were relaxed by a learned potential and then loosely by DFT, which in a few left the potential's cell as it was.", "A label such as Te1 counts that element's sites, in the structure's order.", "Our list of phases has no other structure of this formula, so none was compared.", "The gap in r²SCAN+rVV10 is typically 20 to 30% too narrow, by our tests."], "structure": {"cell": {"a": 5.712, "b": 5.912, "c": 6.874, "alpha": 113.44, "beta": 114.57, "gamma": 89.9}, "sites": [["Zn", "1a", 0, 0, 0], ["In", "1a", 0.5074, 0.4567, 0.0169], ["Ga", "1a", 0.7213, 0.2232, 0.5088], ["Te", "1a", 0.1101, 0.6049, 0.7201], ["Te", "1a", 0.9221, 0.8673, 0.2942], ["S", "1a", 0.3679, 0.3305, 0.2645], ["S", "1a", 0.6317, 0.0983, 0.7524]], "relaxed_in": "r²SCAN+rVV10", "before_relaxation": {"source": "a calculated one from the Open Quantum Materials Database", "space_group": "P1", "cell": {"a": 5.811, "b": 5.96, "c": 6.948, "alpha": 113.09, "beta": 114.7, "gamma": 90.01}, "sites": [["Zn", "1a", 0, 0, 0], ["In", "1a", 0.5031, 0.4512, 0.0102], ["Ga", "1a", 0.719, 0.2208, 0.5056], ["Te", "1a", 0.1058, 0.6031, 0.7166], ["Te", "1a", 0.9157, 0.8634, 0.2913], ["S", "1a", 0.3667, 0.3304, 0.2626], ["S", "1a", 0.6293, 0.0956, 0.7496]]}}, "values": {"formation_energy_eV_per_atom": -0.621, "energy_above_hull_meV_per_atom": 61, "cohesive_energy_eV_per_atom": 3.27, "band_gap_eV": 1.67, "gap_is_direct": false, "least_direct_gap_eV": 1.71, "density_g_per_cm3": 4.98, "volume_Å3_per_atom": 27.13, "magnetic_order": "none", "formation_energy_with_spin_orbit_eV_per_atom": -0.618, "band_gap_with_spin_orbit_eV": 1.62, "least_direct_gap_with_spin_orbit_eV": 1.62, "dimensions_of_bonding": 3, "is_polar": true, "nearest_neighbours_Å": {"Ga–S": 2.3, "Zn–S": 2.34, "In–S": 2.5, "Ga–Te": 2.62}, "neighbours": {"Zn": "2 S at 2.34 and 2.36 Å (116° apart) and 2 Te at 2.63 and 2.64 Å [ZnS₂Te₂ tetrahedron, angles 101 to 116°]", "In": "2 S at 2.50 and 2.51 Å (111° apart) and 2 Te at 2.77 and 2.78 Å [InS₂Te₂ tetrahedron, angles 105 to 112°]", "Ga": "2 S at 2.30 and 2.31 Å (113° apart) and 2 Te at 2.62 Å [GaS₂Te₂ tetrahedron, angles 100 to 116°]", "Te1 and Te2": "1 Ga at 2.62 Å, 1 Zn at 2.63 to 2.64 Å and 1 In at 2.77 to 2.78 Å", "S1 and S2": "1 Ga at 2.30 to 2.31 Å, 1 Zn at 2.34 to 2.36 Å and 1 In at 2.50 to 2.51 Å"}, "shortest_distances_of_other_pairs_Å": {"Zn–Ga": 3.84, "In–Ga": 3.89, "Zn–In": 3.9}, "lowest_mixture_of_other_formulas": [{"formula": "ZnGa2S4", "space_group": "I-4", "share_of_atoms": 0.5, "formation_energy_eV_per_atom": -0.893, "structure_is_from": "the Materials Project"}, {"formula": "ZnIn2Te4", "space_group": "I-4", "share_of_atoms": 0.5, "formation_energy_eV_per_atom": -0.473, "structure_is_from": "the Materials Project"}], "energy_above_that_mixture_meV_per_atom": 61}, "notes_on_the_results": {"notes": ["Through its 2 Te and 2 S, Zn shares corners with 4 In and 4 Ga. Through its 2 Te and 2 S, In shares corners with 4 Zn and 4 Ga. Through its 2 Te and 2 S, Ga shares corners with 4 Zn and 4 In.", "The formation energy is relative to hcp Zn, fcc In, α-Ga, trigonal Te and orthorhombic S₈.", "No moments survive from a start with parallel spins.", "The band gap is indirect, from a point near k = (0.04, 0.28, 0.09) to Γ. The least direct gap lies at Γ. Here k is in the reciprocal axes of the conventional cell."]}, "run_times": {"relaxation_and_ground_state": ["The learned potential PET-MAD, first guess at the structure, which DFT may not use (7 atoms): 10 s on 4 vCPUs (Intel Xeon).", "r²SCAN+rVV10 single point, 2 runs (7 atoms): 14 s (36 k-points) and 23 s (4×4×4 k-mesh, spin-polarised) on 4 vCPUs (AMD EPYC).", "r²SCAN+rVV10 single point (7 atoms, 240 k-points): 12 s on 16 vCPUs (AMD EPYC).", "r²SCAN+rVV10 relaxation (7 atoms, 4×4×4 k-mesh, 6 steps): 16 s on 16 vCPUs (AMD EPYC).", "r²SCAN+rVV10 single point with band energies (7 atoms, 4×4×4 k-mesh, bands at 211 k-points): 14 s on 16 vCPUs (AMD EPYC).", "r²SCAN+rVV10 single point with band energies, 2 runs (7 atoms, 4×4×4 k-mesh): 19 s (bands at 37 k-points) and 22 s (bands at 15 k-points) on 4 vCPUs (AMD EPYC).", "r²SCAN+rVV10+SOC single point with band energies (7 atoms, 36 k-points, bands at 12 k-points): 11 s on 16 vCPUs (AMD EPYC).", "Together these used 20 vCPU-minutes."]}}